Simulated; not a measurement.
{"defect": "one of the stack's own Si–Si bonds", "passivant": "2 Cl", "place": "1.2 Å into the Si from interface 1, Si(001) under nitrided SiO₂", "stack": "nitrided SiO₂ on Si(001)", "series": ["the passivants of one bond (at Si128–Si129, one of the stack's own Si–Si bonds) in a stack of nitrided SiO₂ on Si(001), by the passivant"], "model": "The clean cell has 262 atoms and is 12.2 × 12.2 Å in the plane. It repeats 18 Å of Si and 12 Å of amorphous SiO₂, with no vacuum. In the plane the Si has r²SCAN's lattice constant (a = 5.444 Å). The film is one small, fully bonded network of about 2.3 g/cm³, which stands in for the glass. It has six N atoms near interface 1 and three near interface 2, but its band edges and permittivity are taken as the pure oxide's. The channel's atoms with one, two and three bonds to O or N number 4, 4 and 2 at interface 1, and 4, 6 and 1 at interface 2. The cell is one of 48 networks that were annealed by switching bonds under a model of springs, with five H atoms on chosen sorts of site. The learned potential PET-MAD relaxed the lowest, and r²SCAN chose among eight for a low energy, a clean gap, a small field in the channel and a usual density. The cell was aged until 47 anneals and pushes with PET-MAD proposed nothing that r²SCAN put 0.01 eV lower. r²SCAN then relaxed its atoms and its period. A real interface has many local structures, and this is only one.", "method": "Plane-wave PAW DFT in our DFT code, with waves that fade out about a cutoff of 510 eV and end at 561, the one k-point (¼, ¼, ¼) and 0.01 eV of Gaussian smearing. The meta-GGA r²SCAN and the screened hybrid HSE06 each relaxed all the atoms, at a fixed lattice. The learned potential PET-MAD, which knows no charge, relaxed 44 starts of the bare defect and 100 with the passivant, and proposed their forms. Rough neutral single points, and then the relaxed states' orbitals, suggested which charges could be stable with the Fermi level between about -1.6 and 2.7 eV on HSE06's scale below. No charge past ±4 was tried, nor past ±2 in a cell that differs from the clean one only by an O atom or an added H. r²SCAN relaxed the likeliest forms, and any that were built by rule, with the charge +2, +1 or 0 when bare and +2, +1, 0, −1 or −2 with the passivant. In each charge that the bare defect or the passivated one held, it also relaxed any new form among the lowest two that another learned potential found from those forms and 32 or more distortions. For the bare and the passivated defect that search had two rounds, whose starts and forms are counted together, repeats included. The second had more and other distortions, and handed up to twice as many forms to r²SCAN. HSE06 relaxed the lowest of them, and further starts. Each charge's lowest state was then solved again with a free spin and a search for lower electronic states. A charge counts only if it stays at the defect, and its periodic images are removed by this study's own solution of Komsa and Pasquarello's model for layered dielectrics. The single points are only of the charges that HSE06 holds. So small a cell can't show a shallow level. A layer's band edges are calculated apart, in the same functional on a k-mesh, and lined up by the potential at its inner atoms. They are the bulk material's, and lack a thin layer's confinement, though a monolayer's are those of the lone sheet. A crystal's have r²SCAN's shift from spin–orbit coupling, which nothing else has, and a glass's lie in the tails of its bands. No energy has vibrations or temperature.", "known_errors": "Against 10 measured activation energies of H₂'s reaction with dangling bonds and of the H's loss, with zero-point terms, HSE06 was 0.35 eV off on average (16% of their size). That missed our marks, but beat predicting no change between like cases. The others' mean misses were: HISS 0.36 eV (17%), r²SCAN 0.39 eV (18%). At the Si and Ge of a channel, its barriers counted from H₂ in the gas were on average 0.33 eV too low (21%), and its energies to free an H atom 0.48 eV too high (18%). Some of the measured barriers count from H₂ dissolved in the oxide, which could move that first error by 0.1 eV (6%) either way. Those are all in Si, SiGe, SiC or SiO₂, and no other material's, passivant's or step's energy was checked. r²SCAN's anharmonic X–H stretches were on average 2.6% from 12 measured ones, some of them on free surfaces. That failed our check, as it did no better between like cases than predicting no change. Against 10 measured levels of dangling bonds at Si and SiC under SiO₂, HSE06 was 0.58 eV off on average (28% of the gap). That failed our check, as it did no better between like cases than predicting no change. On Si its +1/0 levels were on average 0.31 eV too low (28%), and its 0/−1 levels 0.13 eV too high (12%). On SiC those of a C adatom over a second-layer C, which may not be the measured centre, were 2.01 eV too high (62%). Against 46 measured levels of main-group defects in bulk crystals, placed in the middle of such stacks' channels, HSE06 gave a value for 43, and was 0.13 eV off on average (7% of the gap). That missed our marks, but beat predicting no change between like cases. Against 24 measured levels of transition metals placed likewise, HSE06 was 0.18 eV off on average (13% of the gap). That passed our check. Against 9 measured levels in insulators, which are less surely assigned, HSE06 gave a value for 7, and was 0.54 eV off on average (8% of the insulator's calculated gap), mostly too low. That missed our marks, but beat predicting no change between like cases. Against 36 measured valence offsets at insulators, HSE06 was 0.73 eV off on average (36% of their size), mostly too low. That missed our marks, but beat predicting no change between like cases. HSE06's isotropic hyperfine couplings were a median of 22% from 9 measured ones. That missed our marks, but beat predicting no change between like cases. A 4×4 k-mesh moved r²SCAN's formation energies of seven defects by up to 0.03 eV (about 1%) in a stack on Si that is 12 Å wide, and a Si vacancy's by 0.18 eV (about 5%) in one of 11 Å. The search for forms had one round unless the method says two, and it can miss a lower one, above all in a glass. After one round, a harder search put some charge over 0.1 eV lower in r²SCAN in 18 of 70 random defects, by 0.55 eV on average (19% of those formation energies) and up to 1.3. After two, a third round did so in 8 of 50 others, by 0.47 eV on average (23% of those formation energies) and up to 1.0. A state with fewer than two unpaired electrons had our DFT code's light search for lower electronic states, and its standard one lowered none of 180 such states. In 139 defects, VASP's r²SCAN levels on the same structures differed by 0.02 eV on average (0.8% of the first layer's HSE06 gap). In 73 cases drawn at random, a wider search from another seed found a passivated form over 0.1 eV lower in r²SCAN for 21, by up to 3.44 eV (74% of its binding energy). In 69 cases, VASP's r²SCAN binding energy on the same structures differed by 0.03 eV on average (0.5%).", "notes": ["In HSE06's charge −2 the passivant has left the defect's own atoms, and bonds to Si119.", "Bare: Other charges were tried only in r²SCAN, which gave none that HSE06 took up. This cell can't show a shallow level.", "With the passivant: In HSE06 these atoms have left their sites in the clean stack, by up to 1.7 Å: in charge +2, Si128. The energies and levels of such a charge include that rearrangement.", "With the passivant: In HSE06's charge +2 and 0 one of the stack's own H atoms has left its bond (Si130–H132), which makes another defect. Its energy and levels include that reaction.", "With the passivant: At a level outside the gap of Si, one of the two charges would in time give its carrier to those bands. It stays at the defect here, since this thin cell's gap is wider or its own atoms hold it."], "conventions": "Edges, levels and orbitals count from each functional's own valence edge of Si, where that layer comes nearest to the bare defect. A built-in field makes that edge vary with depth, which moves any energy that changes the charge. A binding energy is what it takes to remove the passivant, and a reaction energy is negative where passivation gives energy off. An energy at an edge or at mid-gap has the Fermi level there in Si, and each defect in its lowest held charge. Atoms keep their numbers in the clean stack, added ones follow those, and z runs across the layers. Each near atom is at its periodic image nearest the defect, so a bond may cross the cell's edge. An IAO charge is an atom's charge in our DFT code's intrinsic atomic orbitals.", "band_edges_eV": {"HSE06": {"Si": {"valence": 0.0, "conduction": 1.13}, "amorphous SiO₂": {"valence": -3.81, "conduction": 3.66}}, "HISS": {"Si": {"valence": 0.0, "conduction": 1.41}, "amorphous SiO₂": {"valence": -4.31, "conduction": 4.23}}, "TASK": {"Si": {"valence": 0.0, "conduction": 1.0}, "amorphous SiO₂": {"valence": -3.62, "conduction": 4.88}}, "r²SCAN": {"Si": {"valence": 0.0, "conduction": 0.76}, "amorphous SiO₂": {"valence": -3.22, "conduction": 3.14}}, "G₀W₀ from HSE06, in the bulk crystal, on HSE06's scale, with no like correction to the defect's levels": {"known_error": "G₀W₀'s edges aren't shown to be better than the hybrids'. It has no vertex terms or vibrations, its gap of Si is 1.41 eV, or 26% over the 1.12 measured at room temperature, and a start from r²SCAN made seven crystals' gaps 6 to 15% narrower.", "Si": {"valence": -0.55, "conduction": 0.86}}}, "binding_energy_eV": {"against 2 free Cl atoms": {"with both in charge 0": {"HSE06": 3.26, "HISS": 3.26, "r²SCAN": 3.63}, "at the valence edge": {"HSE06": 3.26, "HISS": 3.54, "r²SCAN": 3.63}, "at mid-gap": {"HSE06": 3.26, "HISS": 3.26, "r²SCAN": 3.63}, "at the conduction edge": {"HSE06": 3.29, "HISS": 3.28, "r²SCAN": 3.63}}}, "reaction_energy_at_mid-gap_eV": {"exchanging atoms with Cl₂ molecules": {"HSE06": -0.65, "HISS": -0.85, "r²SCAN": -1.04}, "from 2 HCl, giving off H₂": {"HSE06": 1.31, "HISS": 1.19, "r²SCAN": 0.89}}, "effect on the gap of Si": {"bare, it is neutral across the gap; with the passivant, it has a deep level in the gap": ["HSE06", "HISS", "TASK"], "bare, it is neutral across the gap; with the passivant, it is neutral across the gap": ["r²SCAN"]}, "lowest_held_charges_as_the_Fermi_level_rises_through_that_gap": {"bare": {"HSE06": ["0"], "HISS": ["0"], "TASK": ["0"], "r²SCAN": ["0"]}, "passivated": {"HSE06": ["0", "−2"], "HISS": ["+2", "0", "−2"], "TASK": ["0", "−2"], "r²SCAN": ["0"]}}, "charge_transition_levels_eV": {"bare": "No deep level was found.", "passivated": {"+2/+1, which are never the lowest together in HSE06": {"HSE06": 0.43, "HISS": 0.74, "TASK": 0.07, "r²SCAN": 0.09}, "+2/0": {"HSE06": -0.07, "HISS": 0.14, "TASK": -0.32, "r²SCAN": -0.29}, "+1/0, which are never the lowest together in HSE06": {"HSE06": -0.57, "HISS": -0.46, "TASK": -0.71, "r²SCAN": -0.67}, "0/−1, which are never the lowest together in HSE06": {"HSE06": 1.6, "HISS": 2.0, "TASK": 1.05, "r²SCAN": 1.17}, "0/−2": {"HSE06": 1.11, "HISS": 1.4, "TASK": 0.75, "r²SCAN": 0.79}, "−1/−2, which are never the lowest together in HSE06": {"HSE06": 0.63, "HISS": 0.8, "TASK": 0.45, "r²SCAN": 0.42}}}, "agreement_of_the_functionals": {"spread_of_the_binding_energy_at_mid-gap": "0.37 eV, or 11% of HSE06's binding energy", "all_give_the_reaction_with_the_elements_one_sign": true}, "bare_at_mid-gap_in_HSE06": [{"charge": "0", "net_spin_moment_mu_B": 0, "atoms": [{"atom": "Si128", "bonds_angstrom": {"N142": 1.764, "Si117": 2.351, "Si112": 2.376, "Si129": 2.515}, "bond_angles_degrees": [102.6, 103.7, 104.7, 107.9, 115.4, 120.9], "iao_charge": 0.41, "iao_charge_in_the_clean_stack": 0.41}, {"atom": "Si129", "bonds_angstrom": {"O240": 1.678, "Si118": 2.355, "Si119": 2.355, "Si128": 2.515}, "bond_angles_degrees": [103.4, 105.1, 108.6, 108.7, 109.7, 120.7], "iao_charge": 0.53, "iao_charge_in_the_clean_stack": 0.53}], "distances_across_the_defect_angstrom": {"Si128–Si129": 2.51}, "largest_move_of_a_host_atom_angstrom": {"within 5 Å": 0.0, "beyond": 0.0}, "included_correction_for_periodic_images_eV": 0.0}], "passivated_in_HSE06": [{"charge": "+2", "net_spin_moment_mu_B": 0, "atoms": [{"atom": "Cl263", "bonds_angstrom": {"Si126": 2.157, "Si165": 2.181}, "bond_angles_degrees": [109.4], "iao_charge": -0.12}, {"atom": "Cl264", "bonds_angstrom": {"Si129": 2.078}, "iao_charge": -0.28}, {"atom": "Si128", "bonds_angstrom": {"H132": 1.657, "N142": 1.702, "Si117": 2.337, "Si130": 2.407}, "bond_angles_degrees": [101.3, 101.8, 105.4, 107.7, 115.6, 123.0], "iao_charge": 0.68, "iao_charge_in_the_clean_stack": 0.41}, {"atom": "Si129", "bonds_angstrom": {"O240": 1.644, "Cl264": 2.078, "Si119": 2.333, "Si118": 2.368}, "bond_angles_degrees": [90.5, 96.4, 110.2, 110.9, 121.7, 125.9], "iao_charge": 0.81, "iao_charge_in_the_clean_stack": 0.53}, {"atom": "Si112", "bonds_angstrom": {"H132": 1.623, "Si101": 2.324, "Si110": 2.366, "Si123": 2.375}, "bond_angles_degrees": [90.9, 105.6, 106.7, 115.5, 118.8, 119.0], "iao_charge": 0.14, "iao_charge_in_the_clean_stack": -0.11}, {"atom": "Si126", "bonds_angstrom": {"O207": 1.624, "Cl263": 2.157, "Si115": 2.261, "Si120": 2.298}, "bond_angles_degrees": [89.7, 103.1, 103.1, 110.9, 115.6, 127.2], "iao_charge": 0.78, "iao_charge_in_the_clean_stack": 0.45}, {"atom": "Si165", "bonds_angstrom": {"O223": 1.573, "O230": 1.603, "N141": 1.681, "Cl263": 2.181}, "bond_angles_degrees": [94.2, 94.9, 108.1, 110.8, 116.7, 125.6], "iao_charge": 1.63, "iao_charge_in_the_clean_stack": 1.34}, {"atom": "Si130", "bonds_angstrom": {"Si120": 2.355, "Si128": 2.407, "Si111": 2.446, "Si131": 2.613}, "bond_angles_degrees": [91.1, 99.6, 104.0, 108.2, 122.6, 125.3], "iao_charge": -0.1, "iao_charge_in_the_clean_stack": 0.02}], "distances_across_the_defect_angstrom": {"Si128–Si129": 4.64}, "new_bonds_angstrom": {"Si112–H132": 1.62, "Si126–Cl263": 2.16, "Si128–Si130": 2.41, "Si128–H132": 1.66, "Si129–Cl264": 2.08, "Si165–Cl263": 2.18}, "broken_bonds_angstrom": {"Si112–Si128": 3.25, "Si126–Si165": 3.54, "Si128–Si129": 4.64, "Si130–H132": 3.18}, "largest_move_of_a_host_atom_angstrom": {"within 5 Å": 2.16, "beyond": 0.22}, "included_correction_for_periodic_images_eV": 0.29}, {"charge": "+1", "net_spin_moment_mu_B": 1, "atoms": [{"atom": "Cl263", "bonds_angstrom": {"Si129": 2.116}, "iao_charge": -0.21}, {"atom": "Cl264", "bonds_angstrom": {"Si129": 2.101}, "iao_charge": -0.24}, {"atom": "Si128", "bonds_angstrom": {"H132": 1.716, "N142": 1.72, "Si117": 2.317, "Si112": 2.405}, "bond_angles_degrees": [91.6, 94.8, 99.4, 111.5, 113.3, 132.9], "iao_charge": 0.69, "iao_charge_in_the_clean_stack": 0.41}, {"atom": "Si129", "bonds_angstrom": {"O240": 1.637, "Cl264": 2.101, "Cl263": 2.116, "Si118": 2.385}, "bond_angles_degrees": [90.0, 98.0, 99.7, 101.9, 124.6, 130.2], "iao_charge": 0.91, "iao_charge_in_the_clean_stack": 0.53}, {"atom": "Si119", "bonds_angstrom": {"Si110": 2.321, "Si109": 2.362, "Si121": 2.384}, "bond_angles_degrees": [103.8, 116.8, 118.9], "iao_charge": -0.04, "iao_charge_in_the_clean_stack": -0.13}], "distances_across_the_defect_angstrom": {"Si128–Si129": 4.2}, "new_bonds_angstrom": {"Si128–H132": 1.72, "Si129–Cl263": 2.12, "Si129–Cl264": 2.1}, "broken_bonds_angstrom": {"Si119–Si129": 2.69, "Si128–Si129": 4.2}, "largest_move_of_a_host_atom_angstrom": {"within 5 Å": 0.98, "beyond": 0.15}, "hirshfeld_spins": {"Si119": 0.29, "Si129": 0.13, "Cl263": 0.11, "Si110": 0.06}, "hyperfine_couplings_MHz": [{"atom": "Si119", "isotope": "Si-29", "isotropic": -142.1, "principal_values": [-231.4, -98.8, -96.0]}, {"atom": "Cl263", "isotope": "Cl-35", "isotropic": 33.9, "principal_values": [12.1, 13.0, 76.5]}, {"atom": "Si118", "isotope": "Si-29", "isotropic": -52.2, "principal_values": [-68.8, -44.9, -42.9]}, {"atom": "Si129", "isotope": "Si-29", "isotropic": 32.2, "principal_values": [9.9, 42.6, 44.2]}], "localised_orbitals": [{"eV": 0.47, "spin": "down", "filling": 0.0, "share_on_the_near_atoms": 0.65, "largest_shares": {"Si119": 0.26, "Si129": 0.12, "Cl263": 0.09, "Si118": 0.06}}, {"eV": 1.1, "spin": "up", "filling": 0.0, "share_on_the_near_atoms": 0.48, "largest_shares": {"Si128": 0.15, "Si130": 0.15, "H132": 0.11, "Si117": 0.04}}, {"eV": 1.12, "spin": "down", "filling": 0.0, "share_on_the_near_atoms": 0.48, "largest_shares": {"Si128": 0.15, "Si130": 0.15, "H132": 0.11, "Si117": 0.04}}], "included_correction_for_periodic_images_eV": 0.06}, {"charge": "0", "net_spin_moment_mu_B": 0, "atoms": [{"atom": "Cl263", "bonds_angstrom": {"Si130": 2.214}, "iao_charge": -0.29}, {"atom": "Cl264", "bonds_angstrom": {"Si129": 2.116}, "iao_charge": -0.27}, {"atom": "Si128", "bonds_angstrom": {"H132": 1.54, "N142": 1.74, "Si117": 2.326, "Si112": 2.378}, "bond_angles_degrees": [94.6, 99.0, 102.0, 110.3, 112.3, 131.1], "iao_charge": 0.61, "iao_charge_in_the_clean_stack": 0.41}, {"atom": "Si129", "bonds_angstrom": {"O240": 1.658, "Cl264": 2.116, "Si119": 2.34, "Si118": 2.39}, "bond_angles_degrees": [87.3, 96.2, 104.4, 111.6, 129.0, 130.0], "iao_charge": 0.79, "iao_charge_in_the_clean_stack": 0.53}, {"atom": "Si130", "bonds_angstrom": {"Cl263": 2.214, "Si120": 2.322, "Si111": 2.443, "Si131": 2.476}, "bond_angles_degrees": [72.6, 78.9, 105.9, 112.6, 126.0, 127.1], "iao_charge": 0.18, "iao_charge_in_the_clean_stack": 0.02}, {"atom": "H132", "bonds_angstrom": {"Si128": 1.54}, "iao_charge": -0.17, "iao_charge_in_the_clean_stack": -0.1}], "distances_across_the_defect_angstrom": {"Si128–Si129": 4.13}, "new_bonds_angstrom": {"Si128–H132": 1.54, "Si129–Cl264": 2.12, "Si130–Cl263": 2.21}, "broken_bonds_angstrom": {"Si128–Si129": 4.13, "Si130–H132": 1.87}, "largest_move_of_a_host_atom_angstrom": {"within 5 Å": 1.11, "beyond": 0.14}, "included_correction_for_periodic_images_eV": 0.0, "near_atoms_angstrom": {"Cl263": [0.69, 0.36, 0.11], "Si119": [0.74, -1.67, -1.63], "Si129": [-1.03, -2.42, -0.3], "O240": [-1.68, -1.78, 1.08], "Si130": [0.92, 2.54, -0.18], "Si120": [-0.7, 2.04, -1.77], "N141": [-0.5, 0.93, 2.75], "Si131": [0.74, 2.14, 2.25], "Si121": [2.79, -1.57, -0.33], "O235": [2.93, -0.81, 1.09], "O189": [2.19, 1.41, 2.51], "Cl264": [0.37, -3.68, 0.67], "Si174": [-2.08, -2.59, 2.45], "H132": [0.51, 4.31, -0.62], "O252": [3.3, -3.08, 0.06], "Si118": [-2.92, -3.02, -1.63], "Si111": [2.93, 3.12, -1.44], "O228": [-2.13, -4.19, 2.08], "O195": [2.16, 5.03, 1.4], "Si160": [0.8, 5.14, 2.27], "Si128": [-0.03, 5.75, -0.47], "N142": [-0.46, 5.7, 1.21], "Si112": [1.8, -5.41, -1.59], "Si117": [-1.94, 5.69, -1.79]}}, {"charge": "−1", "net_spin_moment_mu_B": 1, "atoms": [{"atom": "Cl263", "bonds_angstrom": {"Si119": 2.247}, "iao_charge": -0.33}, {"atom": "Cl264", "bonds_angstrom": {"Si129": 2.315}, "iao_charge": -0.39}, {"atom": "Si128", "bonds_angstrom": {"N142": 1.767, "Si117": 2.323, "Si112": 2.399, "Si129": 2.43}, "bond_angles_degrees": [100.7, 106.7, 107.0, 109.3, 110.6, 121.6], "iao_charge": 0.42, "iao_charge_in_the_clean_stack": 0.41}, {"atom": "Si129", "bonds_angstrom": {"O240": 1.68, "Cl264": 2.315, "Si128": 2.43, "Si118": 2.459, "Si119": 2.509}, "iao_charge": 0.61, "iao_charge_in_the_clean_stack": 0.53}], "distances_across_the_defect_angstrom": {"Si128–Si129": 2.43}, "new_bonds_angstrom": {"Si119–Cl263": 2.25, "Si129–Cl264": 2.31}, "largest_move_of_a_host_atom_angstrom": {"within 5 Å": 0.53, "beyond": 0.09}, "hirshfeld_spins": {"Si110": 0.15, "Si119": 0.14, "Si129": 0.13, "Cl263": 0.11}, "hyperfine_couplings_MHz": [{"atom": "Si110", "isotope": "Si-29", "isotropic": -138.0, "principal_values": [-184.1, -115.8, -114.0]}, {"atom": "Si119", "isotope": "Si-29", "isotropic": -118.6, "principal_values": [-144.4, -109.8, -101.8]}, {"atom": "Si118", "isotope": "Si-29", "isotropic": -97.9, "principal_values": [-127.5, -83.7, -82.5]}, {"atom": "Si129", "isotope": "Si-29", "isotropic": -91.2, "principal_values": [-127.1, -76.2, -70.3]}], "localised_orbitals": [{"eV": 0.14, "spin": "up", "filling": 1.0, "share_on_the_near_atoms": 0.49, "largest_shares": {"Si110": 0.11, "Si118": 0.1, "Si119": 0.09, "Si129": 0.09}}, {"eV": 0.96, "spin": "down", "filling": 0.0, "share_on_the_near_atoms": 0.55, "largest_shares": {"Si110": 0.14, "Si119": 0.13, "Si129": 0.12, "Cl263": 0.09}}], "included_correction_for_periodic_images_eV": 0.1}, {"charge": "−2", "net_spin_moment_mu_B": 0, "atoms": [{"atom": "Cl263", "bonds_angstrom": {"Si119": 2.438}, "iao_charge": -0.46}, {"atom": "Cl264", "bonds_angstrom": {}, "iao_charge": -0.53}, {"atom": "Si128", "bonds_angstrom": {"N142": 1.776, "Si117": 2.352, "Si112": 2.39, "Si129": 2.442}, "bond_angles_degrees": [102.4, 103.9, 105.9, 107.0, 114.6, 122.0], "iao_charge": 0.43, "iao_charge_in_the_clean_stack": 0.41}, {"atom": "Si129", "bonds_angstrom": {"O240": 1.684, "Si119": 2.356, "Si118": 2.407, "Si128": 2.442}, "bond_angles_degrees": [93.9, 101.9, 105.4, 108.1, 116.0, 126.8], "iao_charge": 0.57, "iao_charge_in_the_clean_stack": 0.53}], "distances_across_the_defect_angstrom": {"Si128–Si129": 2.44}, "new_bonds_angstrom": {"Si119–Cl263": 2.44}, "largest_move_of_a_host_atom_angstrom": {"within 5 Å": 0.4, "beyond": 0.11}, "localised_orbitals": [{"eV": 0.43, "spin": "both", "filling": 1.0, "share_on_the_near_atoms": 0.5, "largest_shares": {"Si110": 0.13, "Cl263": 0.1, "Si119": 0.1, "Cl264": 0.07}}], "included_correction_for_periodic_images_eV": 0.34}], "higher_forms_with_the_passivant": {"charge +2": {"HSE06": [{"eV_higher": 0.03, "net_spin_moment_mu_B": 0, "new_bonds_angstrom": {"Si126–Cl263": 2.16, "Si128–H132": 1.84, "Si128–Cl264": 2.45, "Si129–Cl264": 2.14, "Si165–Cl263": 2.18}, "broken_bonds_angstrom": {"Si126–Si165": 3.55, "Si128–Si129": 3.93}}], "r²SCAN": [{"eV_higher": 0.07, "net_spin_moment_mu_B": 0, "new_bonds_angstrom": {"Si126–Cl263": 2.16, "Si128–H132": 1.77, "Si129–Cl264": 2.14, "Si165–Cl263": 2.18}, "broken_bonds_angstrom": {"Si126–Si165": 3.55, "Si128–Si129": 3.95}}, {"eV_higher": 0.24, "net_spin_moment_mu_B": 0, "new_bonds_angstrom": {"Si119–Cl263": 2.39, "Si128–H132": 1.7, "Si129–Cl263": 2.1, "Si129–Cl264": 2.07}, "broken_bonds_angstrom": {"Si119–Si129": 3.36, "Si128–Si129": 4.13}}]}, "charge +1": {"HSE06": [{"eV_higher": 0.25, "net_spin_moment_mu_B": 1, "new_bonds_angstrom": {"Si112–H132": 1.83, "Si126–Cl263": 2.16, "Si128–Si130": 2.4, "Si128–H132": 1.57, "Si129–Cl264": 2.06, "Si165–Cl263": 2.18}, "broken_bonds_angstrom": {"Si112–Si128": 3.38, "Si126–Si165": 3.55, "Si128–Si129": 4.66, "Si130–H132": 3.09}}], "r²SCAN": [{"eV_higher": 0.33, "net_spin_moment_mu_B": 1, "new_bonds_angstrom": {"Si112–H132": 1.79, "Si126–Cl263": 2.16, "Si128–Si130": 2.4, "Si128–H132": 1.59, "Si129–Cl264": 2.07, "Si165–Cl263": 2.2}, "broken_bonds_angstrom": {"Si112–Si128": 3.36, "Si126–Si165": 3.56, "Si128–Si129": 4.65, "Si130–H132": 3.11}}]}, "charge 0": {"HSE06": [{"eV_higher": 0.07, "net_spin_moment_mu_B": 0, "new_bonds_angstrom": {"Si128–Si130": 2.34, "Si129–Cl264": 2.11, "Si131–Cl263": 2.1}, "broken_bonds_angstrom": {"Si128–Si129": 4.21, "Si130–Si131": 3.75}}], "r²SCAN": [{"eV_higher": 0.12, "net_spin_moment_mu_B": 0, "new_bonds_angstrom": {"Si128–Si130": 2.34, "Si129–Cl264": 2.12, "Si131–Cl263": 2.11}, "broken_bonds_angstrom": {"Si128–Si129": 4.2, "Si130–Si131": 3.75}}, {"eV_higher": 0.51, "net_spin_moment_mu_B": 0, "new_bonds_angstrom": {"Si112–H132": 1.59, "Si119–Cl263": 2.52, "Si128–Si130": 2.41, "Si128–H132": 1.68, "Si129–Cl264": 2.11}, "broken_bonds_angstrom": {"Si112–Si128": 3.21, "Si128–Si129": 4.63, "Si130–H132": 3.32}}, {"eV_higher": 0.58, "net_spin_moment_mu_B": 0, "new_bonds_angstrom": {"Si128–Cl263": 2.18, "Si129–Cl263": 2.48, "Si129–Cl264": 2.27}, "broken_bonds_angstrom": {"Si128–Si129": 4.11}}, {"eV_higher": 1.15, "net_spin_moment_mu_B": 0, "new_bonds_angstrom": {"Si119–Cl263": 2.43, "Si129–Cl264": 2.11}, "broken_bonds_angstrom": {"Si118–Si129": 3.45}}]}, "charge −1": {"r²SCAN": [{"eV_higher": 0.04, "net_spin_moment_mu_B": 1, "new_bonds_angstrom": {"Si119–Cl263": 2.42, "Si129–Cl264": 2.18}, "broken_bonds_angstrom": {"Si118–Si129": 2.89}}, {"eV_higher": 0.29, "net_spin_moment_mu_B": 1, "new_bonds_angstrom": {"Si128–H132": 1.71, "Si129–Cl263": 2.23, "Si129–Cl264": 2.16}, "broken_bonds_angstrom": {"Si128–Si129": 4.14}}]}, "charge −2": {"r²SCAN": [{"eV_higher": 0.58, "net_spin_moment_mu_B": 0, "new_bonds_angstrom": {"Si125–Cl263": 2.36, "Si128–Cl264": 2.13}, "broken_bonds_angstrom": {"Si128–Si129": 4.66}}]}}, "run_times": ["r²SCAN relaxation in our DFT code, 6 runs (262 atoms): 54 to 420 s each on 16 vCPUs (AMD EPYC, Intel Xeon).", "search of the defect's forms with the learned potential PET-MAD, 4 runs (262 to 264 atoms): 336 to 863 s each on 16 vCPUs (AMD EPYC, Intel Xeon).", "r²SCAN single point with a search for lower states in our DFT code, 2 runs (262 atoms): 113 to 115 s each on 16 vCPUs (AMD EPYC).", "r²SCAN rough single points on the proposed forms in our DFT code, 10 runs (262 to 264 atoms): 38 to 232 s each on 16 vCPUs (AMD EPYC, AMD EPYC 9755, Intel Xeon, Intel Xeon 6975P-C).", "relaxations with a learned potential, and not DFT, 11 runs (262 to 264 atoms): 5 to 20 s each on one shared H100.", "HSE06 relaxation in our DFT code, 2 runs (262 atoms): 13 to 19 s each on one H200.", "HSE06 single point with a search for lower states in our DFT code, 2 runs (262 atoms): 33 to 37 s each on one H200.", "HISS single point with a search for lower states in our DFT code, 2 runs (262 atoms): 49 to 62 s each on one H200.", "TASK single point with a search for lower states in our DFT code, 2 runs (262 atoms): 124 to 135 s each on 16 vCPUs (AMD EPYC).", "r²SCAN relaxation in our DFT code, 39 runs (262 to 264 atoms): 12 to 27 s each on one H100.", "r²SCAN single point with a search for lower states in our DFT code, 5 runs (264 atoms): 12 to 24 s each on one H100.", "HSE06 relaxation in our DFT code, 9 runs (264 atoms): 17 to 51 s each on one H100.", "HSE06 single point with a search for lower states in our DFT code, 5 runs (264 atoms): 37 to 53 s each on one H100.", "HISS single point with a search for lower states in our DFT code, 5 runs (264 atoms): 51 to 96 s each on one H100.", "TASK single point with a search for lower states in our DFT code, 5 runs (264 atoms): 12 to 20 s each on one H100."]}